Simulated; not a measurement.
{"formula": "TaV2Au2", "space_group": "I4/mmm", "property": "optical response and colour of a metal", "method": {"name": "r²SCAN", "program": "dft", "known_error": "In our tests on 21 metals, its reflectance near 633 nm missed the measured one by 4 percentage points in the median, but by 19 to 28 in copper, TiN and AuAl₂, and in an earlier test by 38 in VN."}, "notes": ["The spectrum is that of independent particles, without local fields or spin–orbit coupling. The free electrons' damping isn't calculated, but taken as 0.1 eV. The transitions between bands are smeared by 0.1 eV, and their lifetimes, which would smooth peaks and dips, are left out.", "A reflectance is a flat surface's at normal incidence, and the colour is that of its mirror reflection in daylight. They and ε are means over polarisations. The film is free-standing and has that mean ε, and the sunlight is AM1.5G. The sphere is far smaller than the wavelength, and a value for a range is a mean over photon energy.", "r²SCAN puts the filled d bands of Au too high, so any transitions from them begin too low, in a true metal by some tenths of an eV. These are the figures of the magnetic order that is given, and can change much with that order. The plasma energy and colour can be far off if the moments are false.", "The lowest plasmon is taken as the first energy at which ε₁ rises through zero with an ε₂ under 2, or under 5 if that zero is sharp. The strongest peak of energy loss can lie far higher. Over 8 eV ε₁ often grazes zero, so the plasmon can be many eV wide, and another zero could have counted. Its energy hasn't been tested against measurement.", "The remaining notes are on the crystal's structure and ground state.", "r²SCAN can give a metal moments that are too large, or that the real one lacks, and can choose the wrong order.", "r²SCAN's large moments on V made several metals' volumes over 5% too large in our tests."], "structure": {"cell": {"a": 3.274, "c": 15.145}, "sites": [["Ta", "2a", 0, 0, 0], ["V", "4e", 0, 0, 0.4028], ["Au", "4e", 0, 0, 0.1952]], "relaxed_in": "r²SCAN", "starting_structure": "a calculated one from the Open Quantum Materials Database"}, "values": {"unscreened_plasma_energy_of_free_electrons_eV": 3.49, "polarisation_of_plasmon_and_onset": "across c", "lowest_plasmon_eV": 12.84, "interband_onset_eV": null, "reflectance_percent": {"450 nm": 58, "550 nm": 57, "633 nm": 56, "650 nm": 56}, "permittivity_at_633_nm": {"ε1": 6.6, "ε2": 28}, "interband_ε2": {"0.5 eV": 52, "0.75 eV": 39, "1 eV": 35, "1.25 eV": 32, "1.5 eV": 29, "2 eV": 28, "3 eV": 18, "5 eV": 9.5}, "colour_CIELAB": {"L*": 80, "a*": -1, "b*": -1, "C*": 1}, "sunlight_absorbed_by_an_opaque_piece_percent": 42, "daylight_through_a_10_nm_film_percent": 16, "width_of_hyperbolic_range_eV": null, "absorption_of_a_small_sphere_in_water_um2_per_um3": {"400 to 700 nm": 11, "700 to 1350 nm": 4.2}, "mean_interband_ε2_from_800_to_2500_nm": 36}, "ground_state": {"method": "r²SCAN", "program": "dft", "energy_above_hull_meV_per_atom": 24, "magnetic_order": "antiferromagnetic"}, "notes_on_the_results": {"notes": ["The free electrons' plasma energy is 3.49 eV (3.8 across c and 2.8 along c). The plasmon is given for light polarised across c, where the crystal conducts best. That polarisation's ε₁ first rises through zero at 0.83 eV, but with an ε₂ of 35 that is too damped to count as a plasmon. The lowest zero that is sharp, or has little loss, is the plasmon at 12.84 eV.", "For light polarised across c, the ε₂ of the transitions between bands is already over 1 at 0.3 eV, the lowest energy that is looked at, so no onset is given. A clear window, in which it stays under 1 just above the plasmon, is looked for only where the plasmon lies under 5 eV.", "The absorption of a small sphere of it in water has no strong, clear peak between 0.5 and 5 eV, but rises to 56 μm² per μm³ by 5 eV. The sphere's plasmon needs ε₁ near −3.5 and a small ε₂.", "From 0.47 eV to 0.90 eV, ε₁ is negative for one polarisation and positive for another, and that is the widest of several such stretches. But to count as hyperbolic it has to be larger in size than ε₂ in both, and no such range is 0.05 eV wide. Within that stretch it comes nearest at 0.71 eV, where ε is −8.1 + 42i across c and 16 + 47i along c.", "The order of its spins splits polarisations that the structure makes alike, so its contrast between polarisations and any hyperbolic range may owe something to that order, and aren't given as values."]}, "run_times": {"this_property": ["r²SCAN single point with independent-particle optics (10 atoms, 576 k-points, 288-point k-mesh for the optics, 159 bands, k·p interpolation between the k-points, spin-polarised): 1.7 min on 16 vCPUs (AMD EPYC)."]}}